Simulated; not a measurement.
{"formula": "Zr4Ga2CN", "space_group": "P-3m1", "property": "orbital make-up of the electronic states", "method": {"name": "r²SCAN, with Löwdin's projections of the states", "program": "our DFT code", "known_error": "In our tests on 61 crystals, our DFT code and VASP agreed within 0.05 eV on a centre and 1 point on a share nine times in ten, but another choice of orbitals often changes a share by 10 to 60% of itself, and typically moves a centre by 0.1 eV, or by 0.3 for an early metal's d and 0.7 for a metal's p."}, "notes": ["Our DFT code projects the states on free atoms' orbitals, made orthogonal by Löwdin's method, and our own script averages over energy, so counts and shares are approximate.", "A shell's centre is the mean energy of the middle 80% of its filled states, over all its element's atoms, and its marks are the means around their 10% and 90% points. Its count includes its share of the bonds, so a formally empty shell has one too.", "What a shell has below the lowest energy that is counted, as in the 2s bands of N, O and F, is left out, so its count can be short.", "Energies are from the Fermi level, and states are counted down to −12 eV, or −17 for Ga 4s. A shell may have gaps between its marks, so its centre is a mean and needn't be a level. Weight in a distant band can pull a mark far out, and the centre too.", "Densities of states are of both spins, and are converged to about 5%, except beside narrow peaks and in dips. Those at the Fermi level are averaged over about 0.1 eV, so beside a steep edge they take in its tail.", "The rest of the states lies in shells that aren't named, such as most elements' outer s, or in no orbital, as between the atoms. Most metals' empty p shells aren't projected on, so their neighbours' counts and shares take in part of that weight."], "structure": {"cell": {"a": 3.308, "c": 13.979}, "sites": [["Zr", "2d", "1/3", "2/3", 0.0907], ["Zr", "2d", "1/3", "2/3", 0.4114], ["Ga", "2d", "1/3", "2/3", 0.7477], ["C", "1a", 0, 0, 0], ["N", "1b", 0, 0, 0.5]], "relaxed_in": "r²SCAN", "starting_structure": "a calculated one from the Open Quantum Materials Database"}, "values": {"filled_shells": {"Zr 4d": {"electrons_per_atom": 2.8, "centre_eV": -2.65, "lower_mark_eV": -6.4, "upper_mark_eV": -0.6}, "Ga 4s": {"electrons_per_atom": 1.2, "centre_eV": -5.97, "lower_mark_eV": -8.0, "upper_mark_eV": -3.2}, "Ga 4p": {"electrons_per_atom": 2.2, "centre_eV": -2.12, "lower_mark_eV": -6.1, "upper_mark_eV": -0.9}, "C 2p": {"electrons_per_atom": 3.3, "centre_eV": -3.18, "lower_mark_eV": -4.3, "upper_mark_eV": -2.1}, "N 2p": {"electrons_per_atom": 4.0, "centre_eV": -5.32, "lower_mark_eV": -6.2, "upper_mark_eV": -4.3}}, "states_at_the_fermi_level_per_eV_per_atom": 0.33, "mean_states_per_eV_per_atom_in_ranges_from_the_fermi_level": {"−1.5 to 0 eV": 0.53, "−0.3 to 0 eV": 0.28, "0 to 0.3 eV": 0.36, "0 to 1.5 eV": 0.41}, "shares_at_the_fermi_level_percent": {"Zr 4d": 80, "Ga 4p": 11, "C 2p": 1, "Ga 4s": 1, "N 2p": 1, "the rest": 5}, "states_at_the_fermi_level_per_eV_per_atom_of_its_element": {"Zr 4d": 0.53, "Ga 4s": 0.014, "Ga 4p": 0.15, "C 2p": 0.032, "N 2p": 0.025}}, "ground_state": {"method": "r²SCAN", "program": "our DFT code", "energy_above_hull_meV_per_atom": 78, "magnetic_order": "none"}, "notes_on_the_results": {"notes": ["Within 1.5 eV of the Fermi level the density of states, per eV and atom and averaged over about 0.1 eV, is highest (1.03) at −1.45 eV. It stays above half of that from −2.18 to −0.93 eV, which reaches beyond those 1.5 eV. Within 1.5 eV of the Fermi level it is lowest (0.26) at −0.30 eV."]}, "run_times": {"this_property": ["Our DFT code, r²SCAN single point with density of states (8 atoms, 432 k-points, 2,645-point k-mesh for the density of states): 13 s on 16 vCPUs (Intel Xeon)."]}}